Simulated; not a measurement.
{"formula": "Sr2SnGeTe5", "space_group": "Cmc2_1", "property": "band gap", "method": {"name": "HSE06, without phonons or spin–orbit coupling, but for the values that name the coupling", "program": "dft", "known_error": "In our tests HSE06 closed several narrow gaps, of up to 0.3 eV, and an optical one of 0.75 eV. A zero can also be false where the real crystal has a lower symmetry."}, "notes": ["The calculation keeps the crystal's symmetry, so it could miss a gap that needs orbitals or charges to order, or atoms to pair."], "structure": {"cell": {"a": 4.445, "b": 20.083, "c": 13.377}, "sites": [["Sr", "4a", 0, 0.1185, 0], ["Sr", "4a", 0, 0.1227, 0.3603], ["Sn", "4a", 0, 0.2102, 0.6538], ["Ge", "4a", 0, 0.434, 0.2469], ["Te", "4a", 0, 0.0418, 0.6378], ["Te", "4a", 0, 0.2886, 0.999], ["Te", "4a", 0, 0.315, 0.3249], ["Te", "4a", 0, 0.3554, 0.6782], ["Te", "4a", 0, 0.4989, 0.9127]], "relaxed_in": "r²SCAN+rVV10", "starting_structure": "a calculated one from the Alexandria database"}, "values": {"band_gap_eV": 0.0, "band_gap_with_spin_orbit_eV": 0.0}, "ground_state": {"method": "r²SCAN+rVV10", "program": "dft", "energy_above_hull_meV_per_atom": 28, "band_gap_eV": 0.0, "band_gap_with_spin_orbit_eV": 0.0, "magnetic_order": "none"}, "notes_on_the_results": {"notes": ["The valence and conduction bands overlap, by at least 0.61 eV.", "When HSE06 is made self-consistent with spin–orbit coupling, any gap is still under 0.05 eV."]}, "run_times": {"this_property": ["HSE06 single point with band energies (18 atoms, 24 k-points, bands at 2 k-points): 51 s on 32 vCPUs (AMD EPYC).", "HSE06+SOC single point with band energies (18 atoms, 24 k-points, bands at 1 k-point): 15 min on 8 vCPUs (AMD EPYC).", "Together these used 2.4 vCPU-hours."]}}